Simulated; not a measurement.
{"formula": "CdZnO2", "space_group": "Cm", "property": "Bader charges", "method": {"name": "r²SCAN, with Bader's analysis of the density", "program": "our DFT code", "known_error": "In our tests on over 100 crystals, our DFT code's and VASP's mean charges of an element differed by 0.01 e in the median, and by about 0.3 e at most, in perchlorates, where our DFT code's match a calculation with all the electrons."}, "notes": ["Sites are numbered by element in the order of the structure's list, and are given only where an element's atoms differ by 0.05 e or more.", "A Bader charge is not an oxidation state: in a salt it's usually smaller, and in an alloy it also counts how the atoms share the space.", "Our own script averages the atoms' charges, and gives any maximum of the density on a bond between two like atoms of a non-metal or metalloid to those atoms.", "The remaining notes are on the crystal's structure and ground state.", "The gap of an oxide of Zn, Cd, In or tetravalent Sn in r²SCAN is often half the real one."], "caution": "The crystal's structure or ground state is in some doubt; see the notes after the results.", "values": {"mean_charges_e": {"Cd": 1.24, "Zn": 1.26, "O": -1.25}, "charges_of_unlike_sites_e": {"Cd1": 1.27, "Cd2": 1.21}, "mean_basin_volumes_Å3": {"Cd": 14.6, "Zn": 10.6, "O": 12.7}}, "structure": {"cell": {"a": 12.06, "b": 3.093, "c": 6.164, "beta": 118.42}, "sites": [["Cd", "2a", 0, 0, 0], ["Cd", "2a", 0.2427, 0, 0.4945], ["Zn", "2a", 0.4822, 0, 0.4827], ["Zn", "2a", 0.7556, 0, 1.0006], ["O", "2a", 0.3278, 0, 0.8971], ["O", "2a", 0.5751, 0, 0.8389], ["O", "2a", 0.5895, 0, 0.3316], ["O", "2a", 0.8548, 0, 0.3721]], "relaxed_in": "r²SCAN", "starting_structure": "a calculated one from the Alexandria database"}, "ground_state": {"method": "r²SCAN", "program": "our DFT code", "energy_above_hull_meV_per_atom": 95, "magnetic_order": "none"}, "notes_on_the_results": {"notes": ["The remaining notes are on the crystal's structure and ground state.", "Another structure of this formula, one from Alexandria in space group Pna2_1, lies 54 meV per atom below the crystal."]}, "run_times": {"this_property": ["Our DFT code, r²SCAN single point with Bader charges (8 atoms, 384 k-points): 25 s on 4 vCPUs (AMD EPYC)."]}}